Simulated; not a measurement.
{"formula": "Pd2Au3Ga2", "space_group": "C2/m", "property": "plasma frequency and Fermi velocity", "method": {"name": "r²SCAN", "program": "The DFT code and BoltzTraP2 26.3.1", "known_error": "In our tests on 28 metals, its plasma frequencies missed the measured ones by 13% in the median and were mostly too high, most of all in the magnets Fe and FeSn, at 1.7 and 2.6 times the measured."}, "notes": ["BoltzTraP2 interpolated the bands from 1411 irreducible k-points. The sums over the Fermi surface are at 300 K, without spin–orbit coupling. The plasma frequency is Drude's, unscreened. All electrons are taken to have one mean free path λ, which isn't calculated. Correlations that make electrons heavier are left out."], "structure": {"cell": {"a": 9.387, "b": 3.842, "c": 6.242, "beta": 92.94}, "sites": [["Pd", "4i", 0.4026, 0, 0.3227], ["Au", "2a", 0, 0, 0], ["Au", "4i", 0.298, 0, 0.8489], ["Ga", "4i", 0.1272, 0, 0.4105]], "relaxed_in": "r²SCAN", "starting_structure": "a calculated one from the Alexandria database"}, "values": {"plasma_frequency_eV": 6.68, "rms_fermi_velocity_1e5_m_per_s": 9.92, "resistivity_times_mean_free_path_1e-16_ohm_m2": 11.3, "lowest_plasma_frequency_eV": 5.3, "highest_plasma_frequency_eV": 7.52, "resistivity_times_mean_free_path_along_best_axis_1e-16_ohm_m2": 9.36, "resistivity_times_mean_free_path_along_worst_axis_1e-16_ohm_m2": 16.2}, "ground_state": {"method": "r²SCAN", "program": "dft", "energy_above_hull_meV_per_atom": 90, "magnetic_order": "none"}, "notes_on_the_results": {"notes": ["The plasma frequency is 7.52 eV along b, 7.03 at 17° from [10−1] and 5.30 at 5° from [101], with a root mean square of 6.68. On their own k-mesh, these sums have 0.28 states per eV and atom at the Fermi level.", "The resistivity times λ is 9.36 × 10⁻¹⁶ Ω m² along b, 10.4 at 13° from [10−1] and 16.2 at 10° from [101], with a harmonic mean of 11.3."]}, "run_times": {"this_property": ["r²SCAN single point with band energies, 5 runs (7 atoms, 400 k-points): from 9 s (bands at 208 k-points) to 17 s (bands at 1,411 k-points) on 16 vCPUs (AMD EPYC), summing to 57 s.", "BoltzTraP2, band interpolation and Boltzmann transport, 3 runs (7 atoms, 5 bands): from 11 s (208 irreducible k-points) to 18 s (1,411 irreducible k-points) on 4 vCPUs (Intel Xeon), summing to 40 s.", "Together these used 18 vCPU-minutes."]}}